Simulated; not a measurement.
{"formula": "BaPbCu2F8", "space_group": "I422", "property": "relaxed structure and formation energy", "method": {"name": "r²SCAN+U (U = 3 eV on Cu)", "program": "dft", "known_error": "On oxides, oxysalts and halides of mono- and divalent Cu in our tests, each left out of the fit of its elements' energies, it missed measured formation enthalpies by 0.02 eV per atom on average. Its competing phases and elements may have used any of our builds. Put on one zero, their energies agreed within 0.13 meV per atom in nine of ten, but about one magnetic run in fifty ended in another state."}, "notes": ["A learned potential took the relaxation's first steps, and DFT finished it. No distortion of lower symmetry was looked for, except any that an order of spins or orbitals brings, so the crystal may be unstable against one.", "The values with spin–orbit coupling rest on a further run, with no atom moved and the spins started along c. All the others leave it out. In our tests on four compounds of Pb, formation energies lay 0.12 eV per atom below measured enthalpies on average without the coupling, and 0.03 below with it.", "The hull is built from a list of measured and predicted phases of these elements, in the same method. Most of those were relaxed by a learned potential and then loosely by DFT, which in a few left the potential's cell as it was.", "The energies of the metals with a U, and of O₂, F₂ and Cl₂, each have a shift that is fitted to measured formation enthalpies.", "Through its 8 F, Ba shares edges with 4 Pb, and corners with 8 Cu. Through its 8 F, Pb shares edges with 4 Ba, and corners with 8 Cu. Through its 4 F, Cu shares corners with 4 Ba and 4 Pb.", "The formation energy is relative to bcc Ba, fcc Pb, Cu's fitted energy and F₂'s fitted energy.", "Our list of phases has no other structure of this formula, so none was compared.", "Its gap is called direct or indirect in the zone of the magnetic cell, which is twice as large as the crystal's primitive cell and folds its bands.", "In our tests on five chlorides and bromides, the gap in r²SCAN with a U was up to 1.5 eV too narrow. We have tested no fluoride, whose gap may be several eV too narrow.", "r²SCAN+U can choose the wrong magnetic order, or give one to a crystal that really has none.", "Where Cu is beyond divalent, the gap and the moments can be false: r²SCAN with a U gave both to LaCuO₃, whose films are paramagnetic metals (Wang et al., arXiv:2504.07369, 2025)."], "caution": "Some of these results are doubtful; see the notes after them.", "structure": {"cell": {"a": 5.845, "c": 10.883}, "sites": [["Ba", "2a", 0, 0, 0], ["Pb", "2b", 0, 0, 0.5], ["Cu", "4d", 0, 0.5, 0.25], ["F", "16k", 0.1566, 0.3276, 0.3708]], "relaxed_in": "r²SCAN+U (U = 3 eV on Cu)", "before_relaxation": {"source": "a calculated one, made by putting other elements into a structure from the Materials Project or the Crystallography Open Database and relaxing it with the learned potential PET-OMat", "space_group": "I422", "cell": {"a": 5.965, "c": 10.908}, "sites": [["Ba", "2a", 0, 0, 0], ["Pb", "2b", 0, 0, 0.5], ["Cu", "4d", 0, 0.5, 0.25], ["F", "16k", 0.1546, 0.3292, 0.3723]]}}, "values": {"formation_energy_eV_per_atom": -2.635, "energy_above_hull_meV_per_atom": 21, "band_gap_eV": 3.16, "gap_is_direct": false, "least_direct_gap_eV": 3.2, "density_g_per_cm3": 5.57, "volume_Å3_per_atom": 15.49, "magnetic_order": "antiferromagnetic", "kind_of_order_is_decided_in_this_method": false, "net_moment_μB_per_formula_unit": 0.0, "formation_energy_with_spin_orbit_eV_per_atom": -2.602, "band_gap_with_spin_orbit_eV": 3.1, "dimensions_of_bonding": 3, "is_polar": false, "nearest_neighbours_Å": {"Cu–F": 1.89, "Pb–F": 2.55, "Ba–F": 2.65}, "neighbours": {"Ba": "8 F at 2.65 Å [BaF₈ square antiprism]", "Pb": "8 F at 2.55 Å [PbF₈ square antiprism]", "Cu": "4 F at 1.89 Å [CuF₄ square]", "F": "1 Cu at 1.89 Å, 1 Pb at 2.55 Å and 1 Ba at 2.65 Å"}, "shortest_distances_of_other_pairs_Å": {"Ba–Cu": 3.99, "Pb–Cu": 3.99}, "lowest_mixture_of_other_formulas": [{"formula": "Ba6Cu11F34", "space_group": "P-1", "share_of_atoms": 0.425, "formation_energy_eV_per_atom": -2.725, "structure_is_from": "the Materials Project"}, {"formula": "Pb2CuF6", "space_group": "P2_1/c", "share_of_atoms": 0.375, "formation_energy_eV_per_atom": -2.358, "structure_is_from": "our own calculations"}, {"formula": "BaCuF4", "space_group": "Cmc2_1", "share_of_atoms": 0.2, "formation_energy_eV_per_atom": -3.07, "structure_is_from": "the Materials Project"}], "energy_above_that_mixture_meV_per_atom": 21}, "notes_on_the_results": {"notes": ["The lowest orders that were compared lie within 1 meV per magnetic atom of each other, so in this method the crystal would order only below about 10 K, if at all, unless other pairs of spins couple more strongly.", "The magnetic order is undecided, since the lowest states are too close to rank with confidence.", "The gap depends on the order: in r²SCAN+U and on the same k-points, another state, with a net moment of 2.0 μB per formula unit, has a gap that is 0.26 eV narrower.", "Occupations of the d shells' natural orbitals, out of 1 for each spin, with U = 3 eV on Cu: Cu, majority 1.00 × 2, 0.99 × 2, 0.98 and minority 1.00 × 2, 0.99, 0.98, 0.24.", "The electrons with a U may settle in several states, and this is the lowest that a search found in this cell."]}, "run_times": {"relaxation_and_ground_state": ["r²SCAN+U single point, 12 runs: from 9 s (12 atoms, 75 k-points, light settings) to 52 s (24 atoms, 32 k-points, spin-polarised, light settings) on 4 vCPUs (Intel Xeon), summing to 5.0 min.", "r²SCAN+U single point (24 atoms, 32 k-points, spin-polarised, light settings): 10 s on 16 vCPUs (AMD EPYC).", "r²SCAN+U search for the lowest filling of the orbitals, 2 runs (spin-polarised, light settings): 28 s (24 atoms, 8 k-points) and 37 s (12 atoms, 16 k-points) on 4 vCPUs (Intel Xeon).", "r²SCAN+U relaxation, 3 runs (spin-polarised): from 18 s (12 atoms, 75 k-points, 7 steps) to 26 s (24 atoms, 100 k-points, 2 steps) on 16 vCPUs (Intel Xeon), summing to 64 s.", "r²SCAN+U single point with band energies, 4 runs (24 atoms, spin-polarised): from 12 s (16 k-points, bands at 13 k-points) to 69 s (100 k-points, bands at 43 k-points) on 16 vCPUs, summing to 2.8 min.", "r²SCAN+U+SOC single point with band energies (24 atoms, 16 k-points, bands at 13 k-points): 23 s on 16 vCPUs (AMD EPYC).", "Together these used 95 vCPU-minutes."]}}